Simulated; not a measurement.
{"formula": "TcAuAl2", "space_group": "P4/mmm", "property": "plasma frequency and Fermi velocity", "method": {"name": "r²SCAN", "program": "The DFT code and BoltzTraP2 26.3.1", "known_error": "In our tests on 28 metals, its plasma frequencies missed the measured ones by 13% in the median and were mostly too high, most of all in the magnets Fe and FeSn, at 1.7 and 2.6 times the measured."}, "notes": ["BoltzTraP2 interpolated the bands from 315 irreducible k-points. The sums over the Fermi surface are at 300 K, without spin–orbit coupling. The plasma frequency is Drude's, unscreened. All electrons are taken to have one mean free path λ, which isn't calculated. Correlations that make electrons heavier are left out."], "structure": {"cell": {"a": 4.203, "c": 3.281}, "sites": [["Tc", "1a", 0, 0, 0], ["Au", "1c", 0.5, 0.5, 0], ["Al", "2e", 0, 0.5, 0.5]], "relaxed_in": "r²SCAN", "starting_structure": "a calculated one from the Alexandria database"}, "values": {"plasma_frequency_eV": 5.11, "rms_fermi_velocity_1e5_m_per_s": 8.44, "resistivity_times_mean_free_path_1e-16_ohm_m2": 16.3, "lowest_plasma_frequency_eV": 5.01, "highest_plasma_frequency_eV": 5.31, "resistivity_times_mean_free_path_along_best_axis_1e-16_ohm_m2": 16.0, "resistivity_times_mean_free_path_along_worst_axis_1e-16_ohm_m2": 16.9}, "ground_state": {"method": "r²SCAN", "program": "dft", "energy_above_hull_meV_per_atom": 0, "magnetic_order": "none"}, "notes_on_the_results": {"notes": ["The plasma frequency is 5.01 eV in the ab plane and 5.31 along c, with a root mean square of 5.11. On their own k-mesh, these sums have 0.20 states per eV and atom at the Fermi level.", "The resistivity times λ is 16.0 × 10⁻¹⁶ Ω m² in the ab plane and 16.9 along c, with a harmonic mean of 16.3."]}, "run_times": {"this_property": ["r²SCAN single point with band energies, 3 runs (4 atoms, 768 k-points): from 9 s (bands at 135 k-points) to 13 s (bands at 315 k-points) on 4 vCPUs (Intel Xeon), summing to 34 s.", "BoltzTraP2, band interpolation and Boltzmann transport, 2 runs (4 atoms, 4 bands): 13 s (315 irreducible k-points) and 14 s (135 irreducible k-points) on 4 vCPUs (AMD EPYC).", "Together these used 4.1 vCPU-minutes."]}}